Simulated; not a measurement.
{"formula": "LiYb(CN2)2", "space_group": "Pbcn", "property": "electric field gradients and quadrupole couplings", "method": {"name": "r²SCAN", "program": "dft", "known_error": "In our tests on 74 crystals, none a known magnet or with a U, 83 quadrupole couplings lay typically 10% from the measured ones, but small ones can be far off, and in four salts with nearly degenerate d orbitals Fe's Mössbauer splittings were mostly 1.6 to 3 times too large."}, "notes": ["The gradients are for atoms at rest. Vzz is the tensor's principal value of largest size. A coupling is the size of eQVzz/h, for the isotope's tabulated quadrupole moment Q (Stone, IAEA, INDC(NDS)-0833, 2021). A site's number counts its element's sites in the structure's order.", "Spin–orbit coupling is left out, which can move the gradients at and beside Yb. In our tests it moved some heavy elements' by next to nothing, and Bi's in Bi₂Se₃ by over half.", "The remaining notes are on the crystal's structure and ground state.", "r²SCAN binds trivalent Yb too weakly, by about 0.6 eV for each Yb atom beyond its usual error, and divalent YbCl₂ by 0.4, in our tests against measurement. It also puts Yb's filled 4f levels too high, which narrows the gap of a compound of divalent Yb or closes it.", "Beside the open 4f shell of trivalent Ce, Eu or Yb, the gap in r²SCAN usually opens at the 4f levels, and was 4 to 8 times too narrow in our tests on five oxides.", "r²SCAN can choose the wrong magnetic order, or give one to a crystal that really has none."], "caution": "Some of these results are doubtful; see the notes after them.", "values": {"sites": {"Li": {"Vzz_1e21_V_per_m2": 0.035, "asymmetry": 0.82, "isotope": "7Li", "quadrupole_coupling_size_MHz": 0.034, "highest_NQR_line_MHz": 0.019}, "Yb": {"Vzz_1e21_V_per_m2": null}, "C": {"Vzz_1e21_V_per_m2": -4.2, "asymmetry": 0.02}, "N1": {"Vzz_1e21_V_per_m2": 0.65, "asymmetry": 0.97, "Vzz_axis": "along a (towards a neighbouring C)", "isotope": "14N", "quadrupole_coupling_size_MHz": 0.323, "highest_NQR_line_MHz": 0.32}, "N2": {"Vzz_1e21_V_per_m2": 1.96, "asymmetry": 0.42, "Vzz_axis": "along a (towards a neighbouring C)", "isotope": "14N", "quadrupole_coupling_size_MHz": 0.967, "highest_NQR_line_MHz": 0.828}}}, "structure": {"cell": {"a": 9.807, "b": 6.863, "c": 5.988}, "sites": [["Li", "4c", 0, 0.108, 0.25], ["Yb", "4c", 0, 0.6376, 0.25], ["C", "8d", 0.2478, 0.1142, 0.5792], ["N", "8d", 0.1241, 0.1205, 0.5845], ["N", "8d", 0.1265, 0.3929, 0.0739]], "relaxed_in": "r²SCAN", "starting_structure": "a calculated one from the Materials Project"}, "ground_state": {"method": "r²SCAN", "program": "dft", "energy_above_hull_meV_per_atom": 0, "magnetic_order": "ferromagnetic", "kind_of_order_is_decided_in_this_method": false}, "notes_on_the_results": {"notes": ["In 10²¹ V/m², Vzz comes out as +10.4 (asymmetry 0.29) at Yb. That isn't given as a value, since the f shell may be partly filled, and this calculation can't be relied on for which of its orbitals are filled.", "By Löwdin's projections, N1's p orbital along the axis of Vzz holds 1.36 electrons, and the two across it 1.40 each on average; N2's p orbital along the axis of Vzz holds 1.32 electrons, and the two across it 1.43 each on average. These counts move charge from anions to cations, so they compare only between sites with like neighbours, and to about 0.03 electron. In our tests an imbalance of under 0.2 electron followed the gradient poorly.", "The gradients are those of the magnetic state, whose order, uneven filling of the orbitals or slight distortion can give a site a gradient or an asymmetry that the structure's symmetry forbids. Where it makes a site's atoms differ, the largest is given. Vzz runs from +0.63 to +0.65 at N1. An NQR line leaves out the hyperfine field of that order, which would split it.", "Where the asymmetry is near 1, Vzz's sign and axis say little.", "The remaining notes are on the crystal's structure and ground state.", "Learned potentials relaxed some other structures of this formula and put them higher, and DFT didn't calculate them, so one may still be lower.", "The magnetic order is undecided, since the lowest states are too close to rank with confidence.", "The gap depends on the order: in r²SCAN and on the same k-points, another state, with opposed spins and no net moment, has a gap that is 0.09 eV wider.", "A distortion to a lower symmetry shifts atoms by up to 0.07 Å, which is averaged out in the structure that is given."]}, "run_times": {"this_property": ["r²SCAN single point with electric field gradients, with its SCF unconverged (64 atoms, 128 k-points, spin-polarised): 57 min on 16 vCPUs (AMD EPYC).", "r²SCAN single point with electric field gradients (64 atoms, 128 k-points, spin-polarised): 19 min on 32 vCPUs (AMD EPYC).", "r²SCAN single point, with its SCF unconverged (64 atoms, 128 k-points, spin-polarised): 54 min on 16 vCPUs (AMD EPYC).", "r²SCAN single point (64 atoms, 128 k-points, spin-polarised): 41 min on 32 vCPUs (AMD EPYC).", "Together these used 61 vCPU-hours."]}}